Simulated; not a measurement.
{"what": "Modifying a surface, as before an etch: added HF, on bare amorphous HfO₂", "coverage": "3 HF molecules in the cell, which is 2.5 per nm²", "series": "The coverage changes, through 1, 3, 6, 9, 12 and 18 in the cell.", "method": "Plane-wave PAW DFT in our DFT code, with a smooth cutoff centred on 570 eV, a Γ-centred 2×2 mesh, a dipole correction, and Gaussian smearing of 0.02 eV, extrapolated to zero. Slabs and gases were relaxed in r²SCAN+rVV10. RPBE, rev-vdW-DF2 and HSE06 are single points on the r²SCAN+rVV10 structures and lattice, and of those only rev-vdW-DF2 has dispersion. The cell keeps the untreated lattice, so a modified layer can be strained. Energies have no zero-point, thermal or spin–orbit terms, and none is a barrier. Each slab's energy had a search for lower electronic states, spin-polarised ones included (a lighter one in HSE06). Each gas is the lowest of a few shapes, in each functional's own lowest spin, which needn't be the measured ground state.", "starting_surface": "Hf₂₈H₆O₅₉, over 119.5 Å². The slab was cut from a glass that the learned potential PET-MAD-S 1.6 quenched from the melt, and that r²SCAN+rVV10 relaxed to zero stress. Its lower part is held, and carries three split water molecules. That potential placed the water, and annealed the slab, and r²SCAN+rVV10 then chose among several forms. This is one patch of 1.2 nm² of one glass, whose sites differ from each other and from other patches'.", "search": "Basin hopping with short anneals, on the learned potentials PET-MAD-XS and PET-MAD-S (1.6), which have no spin, tried 5,140 structures, with the added atoms on the surface, in its bonds and beneath it. From the lowest, 200 more were tried on another learned potential. The lowest structures at a neighbouring coverage (after a further search) and with other added elements were also tried here, first on a learned potential. The surface's own atoms could move, but none was added or lost. A structure didn't count if a molecule had come off (but for a hydride that hydrogen bonds hold), if two like added atoms had bonded, if one lay among the held atoms, or if it stood over 6 Å above the starting top. DFT calculated 18 of them and relaxed 16, with PET-MAD-S choosing the optimiser's steps. The lowest in this cell needn't be the real surface's form, nor one that it can reach.", "known_errors": "This surface's values haven't been checked against measurements. On elemental metals, r²SCAN+rVV10 overbound 14 measured adatoms by a mean 12% of their bonds (0.41 eV), and RPBE erred by 5%. Against nine measured enthalpies of reactions among main-group gases, the bare electronic energies were off by a mean 2% (0.16 eV) in r²SCAN+rVV10, 8% in RPBE, 5% in rev-vdW-DF2 and 2% in HSE06. Against four of tungsten's fluorides, which also lack spin–orbit coupling, r²SCAN+rVV10 overbound by a mean 7% (0.9 eV). Removal energies haven't been checked against measurements, and aren't etch rates. They can jump by several eV between coverages, with how well the hole heals. Of about 1,600 whose remaining atoms another calculation also reached, a fifth were over 10% lower with the rest in its lowest known form. RPBE's removal energies can be far below the others'. In one test each on Si, TiN and HfO₂, relaxing the slabs in RPBE at its own volume raised them by 1, 5 and 19% (up to 0.65 eV), which closed under a fifth of that difference. A second search, twice as hard and from another seed, ended over 0.05 eV a cell above or below the first in 3 of 78 plain overlayers, and in 33 of 76 rebuilt layers. Those 33 differed by a median 3% of the mean reaction energy (0.04 eV), and four by over 10%. On the same structures and one k-point, VASP differed from our DFT code by a mean 0.7% in both 173 reaction energies (0.01 eV) and 100 removal energies (0.03 eV). Lower structures can still have been missed. A rebuilt layer's shift of levels depends on the structure that its search ended in, which all the methods share. In 76 such layers a second search moved it by a mean 22% (0.24 eV) in r²SCAN+rVV10, and by up to 2 eV, with a change of sign. It moved 78 plain overlayers' shifts by a mean 4%, and seven of those by 0.05 to 0.5 eV.", "lowest_structure_in_r²SCAN+rVV10": "Back bonds broken in the cell: 4. Added atoms that lie beneath a neighbour, other than H on N, O or a halogen: 0. Atoms other than H, N, O, S and halogens that lie over 1.2 Å from the starting places that they best match: 1 Hf (up to 1.5 Å). Still whole: 0 of the 3 HF. New bonds among the surface's own atoms: 3 Hf–O. A structure with no broken back bond, and no added atom beneath a neighbour, is within 0.01 eV for each added atom, which is too near to rank.", "reaction_energies_eV (negative is downhill)": [{"reaction": "HF(g) → HF(surface, split or whole)", "mean_from_the_starting_surface": {"r²SCAN+rVV10": -2.22, "RPBE": -1.58, "rev-vdW-DF2": -1.97, "HSE06": -1.97}, "methods_on_its_sign": "they agree", "mean_from_1_to_3_in_the_cell": {"r²SCAN+rVV10": -1.89, "RPBE": -1.32, "rev-vdW-DF2": -1.67, "HSE06": -1.64}}], "taking_off_an_atom": {"about": "The energy to take one atom of the surface into the gas, alone or with ligands from within 5 Å. PET-MAD-S ranked up to 12 unlike atoms that have enough within that reach, mostly with only their own and the nearest others, and DFT relaxed what the easiest of those left behind. That had no further search, so each value is an upper bound on its reaction's energy in this cell. A lone atom was taken from a modified site. Bonds and moves are net changes, since a like atom can drop into the hole. Only these products were tried.", "from_this_surface": [{"leaves_as": "H₂O(g)", "its_unpaired_electrons_in_r²SCAN+rVV10": 0, "energy_eV": {"r²SCAN+rVV10": 2.36, "RPBE": 1.51, "rev-vdW-DF2": 2.07, "HSE06": 2.05}, "methods_on_the_sign": "they agree", "bonds_cut": {"Hf–O": 2, "O–H": 1}, "net_bonds_gained_by_the_rest": {"Hf–O": 1}, "its_ligands": "It had 1 of its 2 ligands, and took 1 from other atoms.", "atoms_tried": 9, "largest_move_of_the_rest_Å": 0.45}]}, "the_modified_layer": {"about": "All in r²SCAN+rVV10, as means over each group. For the surface's own atoms, two numbers are the values before and after the modification. Bonds are judged by distance. A back bond joins two of the starting surface's atoms, other than H and terminal groups, and counts as broken once it's 25% longer or another atom has gone into it. ICOHP (more negative for a stronger covalent bond, and not a bond energy) and the bond order ICOBI come from our DFT code's own, still provisional projection, and compare only between bonds of the same elements. Bader's charges are left out where their basins are in doubt. Löwdin's depend on the projection, and show only trends.", "added_atoms": [{"atoms": "2 F, bonded to 2 Hf", "height_over_those_Å": 0.73, "Bader_charge_e": -0.78, "Löwdin_charge_e": -0.46, "F–Hf": {"length_Å": 2.131, "range_Å": [2.06, 2.19], "ICOHP_eV": -3.97, "ICOBI": 0.41}}, {"atoms": "1 F, bonded to 1 Hf", "height_over_those_Å": 1.88, "Bader_charge_e": -0.73, "Löwdin_charge_e": -0.48, "F–Hf": {"length_Å": 1.927, "ICOHP_eV": -6.67, "ICOBI": 0.78}}, {"atoms": "3 H, bonded to 1 O", "height_over_those_Å": 0.71, "Bader_charge_e": 0.59, "Löwdin_charge_e": 0.41, "H–O": {"length_Å": 0.963, "ICOHP_eV": -9.28, "ICOBI": 0.8}}], "lowest_and_highest_added_atom_over_the_starting_top_Å": [-0.31, 1.54], "mean_distance_to_the_nearest_like_added_atom_Å": {"F": 2.71, "H": 3.12}, "the_surface's_atoms": [{"atoms": "2 Hf, bonded to 1 F of the added atoms", "rise_Å": -0.16, "Bader_charge_e": [2.66, 2.74], "change_of_Löwdin_charge_e": 0.03, "back_bonds_an_atom": {"before": 5.0, "kept": 5.0, "new": {"O": 0.5}}, "kept_back_bonds": {"to": "O", "length_Å": [2.061, 2.149], "ICOHP_eV": [-5.56, -4.59], "ICOBI": [0.717, 0.565]}}, {"atoms": "1 Hf, bonded to 3 F of the added atoms", "rise_Å": 1.0, "Bader_charge_e": [2.67, 2.77], "change_of_Löwdin_charge_e": 0.21, "back_bonds_an_atom": {"before": 6.0, "kept": 2.0, "broken": 4.0}, "kept_back_bonds": {"to": "O", "length_Å": [2.038, 1.98], "ICOHP_eV": [-6.02, -6.65], "ICOBI": [0.756, 0.87]}}, {"atoms": "3 O, bonded to 1 H of the added atoms", "rise_Å": -0.04, "Bader_charge_e": [-1.28, -1.3], "change_of_Löwdin_charge_e": -0.05, "back_bonds_an_atom": {"before": 2.0, "kept": 1.7, "broken": 0.3, "new": {"Hf": 0.3}}, "kept_back_bonds": {"to": "Hf", "length_Å": [1.98, 2.258], "ICOHP_eV": [-6.83, -3.63], "ICOBI": [0.918, 0.443]}}], "broken_back_bonds_in_the_cell": 4}, "levels_eV": {"about": "The edges are the highest filled and lowest empty levels on the mesh, from the vacuum over the top face. The whole slab's are often states of its untreated back, so the upper half's take only levels with a third or more of their weight above about the starting slab's middle, and can jump by 1 eV or more as a level crosses that share. They are a thin slab's, which may be surface states, and aren't the bulk's ionisation energy or electron affinity.", "edges": {"r²SCAN+rVV10": {"before": {"whole_slab": [-7.07, -2.8], "upper_half": [-7.07, -2.8]}, "after": {"whole_slab": [-6.37, -2.03], "upper_half": [-6.37, -2.03]}}, "HSE06": {"before": {"whole_slab": [-7.76, -2.43], "upper_half": [-7.76, -2.43]}, "after": {"whole_slab": [-7.05, -1.65], "upper_half": [-7.05, -1.65]}}}, "rise_of_the_vacuum_level_over_the_held_atoms'_potential": {"r²SCAN+rVV10": -0.67, "RPBE": -0.61, "rev-vdW-DF2": -0.65, "HSE06": -0.69}}, "other_structures": {"others_that_r²SCAN+rVV10_relaxed_to_within_0.01_to_0.2_eV_a_cell": 7, "some_with_other_sites_or_bonds (which needn't be the next lowest)": [{"r²SCAN+rVV10_energy_above_this_one_eV_a_cell": 0.02, "added_atoms": "3 F bonded to 1 Hf; 3 H bonded to 1 O. Broken bonds of the surface's own: 0."}]}, "structure": {"about": "Relaxed in r²SCAN+rVV10, in Cartesian Å, and without its 58 deepest atoms.", "cell": [[11.045, 0.0, 0.0], [-0.301, 10.819, 0.0], [0.0, 0.0, 31.0]], "added": ["F 4.07 4.94 14.68", "H 2.74 3.03 13.83", "H 2.75 0.11 13.40", "H 5.86 10.27 13.28", "F 3.14 6.82 13.09", "F 5.58 3.37 12.83"], "others": ["O 3.07 3.04 12.92", "Hf 4.46 5.10 12.80", "O 6.41 0.22 12.76", "O 3.09 10.81 12.70", "O 6.05 6.20 12.49", "Hf 4.72 1.57 11.93", "O 0.98 8.61 11.87", "O 0.88 5.01 11.85", "O 9.50 6.81 11.65", "Hf 1.95 6.84 11.38", "O 9.54 10.50 11.38", "Hf 7.48 6.56 11.22", "Hf 7.81 0.20 11.17", "O 3.33 5.22 11.15", "O 1.53 1.21 11.09", "Hf 1.92 3.30 11.08", "O 7.84 8.67 10.94", "O 6.43 1.84 10.90", "O 8.32 4.71 10.80", "Hf 10.14 8.60 10.79", "Hf 2.24 10.10 10.76", "Hf 10.31 5.14 10.62", "O 3.83 2.73 10.58", "O 4.45 0.09 10.56", "O 8.82 1.76 10.35", "O 3.02 8.11 10.25", "O -0.05 3.15 10.24", "Hf 10.74 1.06 10.01", "O 0.42 6.85 9.94", "O 0.42 9.90 9.74", "O 5.81 4.38 9.64", "Hf 7.42 3.16 9.60", "O 6.72 10.45 9.49", "O 6.76 6.87 9.41", "O 2.06 4.06 9.15"]}, "run_times": ["r²SCAN+rVV10 relaxation of the starting surface in our DFT code, with other functionals' single points (93 atoms): 1,091 s on 16 vCPUs (AMD EPYC).", "r²SCAN+rVV10 relaxations of a gas in our DFT code, with other functionals' single points, 2 runs (2 to 3 atoms): 800 to 1,851 s each on 8 vCPUs (AMD EPYC).", "relaxations with the treatment undone, on the learned potential PET-MAD-S (1.6): 48 s on 16 vCPUs (AMD EPYC 9755).", "HSE06 single points in our DFT code, from r²SCAN+rVV10's states (93 atoms): 49 s on one H200.", "basin hopping on the learned potentials PET-MAD-XS and PET-MAD-S (1.6), 3 runs (99 atoms): 840 to 2,381 s each on 16 vCPUs (AMD EPYC, Intel Xeon).", "random changes to structures, with no calculation: 9 s on 4 vCPUs (Intel Xeon).", "relaxations with a learned potential, and not DFT, 3 runs (99 atoms): 2 to 16 s each on one shared H100.", "r²SCAN+rVV10 relaxations of a coverage's candidates in our DFT code, with other functionals' single points (99 atoms): 2,485 s on 16 vCPUs (AMD EPYC).", "r²SCAN+rVV10 relaxations of the surfaces that products leave behind, in our DFT code, with other functionals' single points (96 atoms): 1,946 s on 16 vCPUs (Intel Xeon 6975P-C).", "HSE06 single points in our DFT code, from r²SCAN+rVV10's states (99 atoms): 2,320 s on 32 vCPUs (AMD EPYC)."]}